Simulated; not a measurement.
{"formula": "AgGaSe2", "space_group": "I-42d", "property": "Seebeck coefficient against doping and temperature", "of": {"carriers": "holes"}, "method": {"name": "Boltzmann equation at a constant relaxation time, on r²SCAN's bands with spin–orbit coupling", "program": "The DFT code and BoltzTraP2 26.3.1", "known_error": "In our tests on 18 doped crystals with gaps under 1 eV in r²SCAN, it missed 76 measured coefficients by 24 μV/K in the median, and nine in ten by under 100."}, "notes": ["BoltzTraP2 interpolated the bands from 168 k-points that symmetry leaves distinct, and misses further points near the edges by about 1 meV.", "Each mass is that of one parabolic band with as many holes and the same conductivity or Seebeck coefficient. Those are of the holes alone, and count the undoped crystal's own among them.", "The values without an axis are for grains of all orientations side by side.", "While one sign of carrier conducts, the coefficient depends on how the relaxation time changes with energy, and not on its length. The second set of values has scattering in proportion to the density of states, which in doped crystals missed measurements by more, nearly always falling short, and sometimes had the wrong sign.", "Doping only moves the Fermi level in the static crystal's bands, which is crude at 10²¹ per cm³. Phonon drag and polarons are left out, and whether the crystal can be so doped or so heated isn't calculated.", "The remaining notes are on the crystal's structure and ground state.", "r²SCAN puts Cu's and Ag's filled d levels too high, so such a compound's gap is typically 0.6 to 1.1 eV too narrow, and can close."], "caution": "Some of these results are doubtful; see the notes after them.", "values": {"net_doping_per_cm3": [1e+18, 1e+19, 1e+20, 1e+21], "seebeck_coefficient_microvolt_per_K": {"300 K": [442, 257, 130, 65], "600 K": [609, 415, 240, 115], "900 K": [425, 501, 314, 153]}, "seebeck_coefficient_with_scattering_by_density_of_states_microvolt_per_K": {"300 K": [343, 156, 33, 4], "600 K": [466, 279, 108, 18], "900 K": [-458, 272, 178, 48]}, "seebeck_coefficient_by_axis_microvolt_per_K": {"a": {"300 K": [477, 289, 145, 65], "600 K": [630, 434, 253, 117], "900 K": [437, 512, 323, 156]}, "c": {"300 K": [410, 225, 106, 64], "600 K": [578, 384, 218, 111], "900 K": [404, 480, 297, 147]}}, "conductivity_over_relaxation_time_1e18_per_ohm_m_s": {"300 K": [0.051, 0.48, 3.8, 25], "600 K": [0.034, 0.34, 3.1, 22], "900 K": [0.033, 0.25, 2.4, 19]}, "conductivity_over_relaxation_time_by_axis_1e18_per_ohm_m_s": {"a": {"300 K": [0.037, 0.37, 3.5, 26], "600 K": [0.031, 0.31, 2.9, 23], "900 K": [0.032, 0.25, 2.4, 20]}, "c": {"300 K": [0.08, 0.71, 4.3, 24], "600 K": [0.04, 0.39, 3.3, 21], "900 K": [0.034, 0.26, 2.4, 18]}}, "undoped_seebeck_coefficient_microvolt_per_K": {"600 K": -505, "900 K": -354}, "undoped_seebeck_coefficient_with_scattering_by_density_of_states_microvolt_per_K": {"600 K": -667, "900 K": -430}, "undoped_seebeck_coefficient_by_axis_microvolt_per_K": {"a": {"600 K": -514, "900 K": -351}, "c": {"600 K": -489, "900 K": -357}}, "undoped_conductivity_over_relaxation_time_1e18_per_ohm_m_s": {"600 K": 0.0015, "900 K": 0.042}, "undoped_conductivity_over_relaxation_time_by_axis_1e18_per_ohm_m_s": {"a": {"600 K": 0.0014, "900 K": 0.04}, "c": {"600 K": 0.0016, "900 K": 0.044}}, "undoped_carriers_of_each_sign_per_cm3": {"600 K": 5700000000000000.0, "900 K": 1.8e+17}, "fermi_level_below_the_valence_band_top_eV": {"300 K": [-0.07, 0.0, 0.09, 0.24], "600 K": [-0.22, -0.09, 0.04, 0.21], "900 K": [-0.4, -0.23, -0.04, 0.17]}, "conductivity_mass_in_electron_masses": {"300 K": [0.55, 0.58, 0.75, 1.1], "600 K": [0.83, 0.84, 0.92, 1.3], "900 K": [1.1, 1.1, 1.2, 1.5]}, "seebeck_mass_in_electron_masses": {"300 K": [0.67, 0.72, 1.1, 2.2], "600 K": [1.2, 1.3, 1.5, 2.1], "900 K": [1.7, 1.7, 1.8, 2.1]}, "highest_power_factor_over_relaxation_time_1e10_W_per_m_K2_s": {"300 K": 10, "600 K": 29, "900 K": 44}, "doping_at_that_power_factor_per_cm3": {"300 K": 9e+20, "600 K": 9e+20, "900 K": 1e+21}, "seebeck_coefficient_at_that_power_factor_microvolt_per_K": {"300 K": 68, "600 K": 122, "900 K": 153}, "with_a_coefficient_of_at_least_100_microvolt_per_K": {"highest_power_factor_over_relaxation_time_1e10_W_per_m_K2_s": {"300 K": 8.3}, "doping_at_that_power_factor_per_cm3": {"300 K": 3e+20}, "seebeck_coefficient_at_that_power_factor_microvolt_per_K": {"300 K": 101}}, "gap_of_these_bands_eV": 0.8}, "structure": {"cell": {"a": 6.016, "c": 10.995}, "sites": [["Ag", "4a", 0, 0, 0], ["Ga", "4b", 0, 0, 0.5], ["Se", "8d", 0.2823, 0.25, 0.125]], "relaxed_in": "r²SCAN", "starting_structure": "a measured one from the Crystallography Open Database"}, "ground_state": {"method": "r²SCAN", "program": "dft", "energy_above_hull_meV_per_atom": 0, "magnetic_order": "none"}, "notes_on_the_results": {"notes": ["The undoped crystal's own electrons and holes change the coefficient by 10 μV/K or more up to 10¹⁸ per cm³ at 900 K, and the second set's often at heavier doping and lower temperature too. Those values hang on the gap, and on giving electrons and holes the same relaxation time. r²SCAN usually makes a gap too narrow. HSE06 gives these bands a gap of 1.37 eV.", "The bands have a gap of 0.80 eV, against a gap of 0.84 eV without spin–orbit coupling.", "Within 0.3 eV of their top, the valence bands have maxima at Γ (one valley) and at Γ (one valley, 0.23 eV lower).", "The undoped values hang on the gap, and the coefficient above all on the assumption that electrons and holes have the same relaxation time. At 600 K they hold only for a perfect crystal, since a real one's defects can outnumber so few carriers. At 300 K the gap is too wide for the sums to give them.", "The highest power factor is sought among the dopings of 10¹⁷ to 10²¹ per cm³ that give the coefficient the carriers' own sign, and leave the Fermi level within 0.5 eV of the gap. At 900 K it is still rising at one of those limits. At 300 K its coefficient is under 100 μV/K in size, so the carriers' own conduction of heat would leave a poor thermoelectric."]}, "run_times": {"this_property": ["r²SCAN+SOC single point with band energies, 4 runs (8 atoms, 5×5×5 k-mesh): from 19 s (bands at 16 k-points) to 44 s (bands at 82 k-points) on 16 vCPUs (AMD EPYC), summing to 2.2 min.", "BoltzTraP2, band interpolation and Boltzmann transport (8 atoms, 10 bands, 168 irreducible k-points): 9 s on 4 vCPUs (AMD EPYC).", "BoltzTraP2, band interpolation and search for valleys (8 atoms, 10 bands, 168 irreducible k-points): 8 s on 4 vCPUs (AMD EPYC).", "Together these used 37 vCPU-minutes."]}}